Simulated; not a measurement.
{"material": "amorphous SiO₂/largely crystalline HfO₂ with an oxide layer of 50% Ga and 50% Y", "family": "dipole layers between amorphous silica and largely crystalline hafnia", "design": {"dopant": "Ga", "codopant": "Y", "share": 50}, "added_cations_1e14_per_cm2": {"Ga": 3.63, "Y": 3.63}, "method": "Learned potentials made this structure. NEP89 quenched the two films, and PET-MAD relaxed them, and then, with every mass set to 25 u, melted the middle of the stack at 5000 K, held it at 3200 K for 4.5 ps, cooled it to 1400 K in 9 ps and then to 100 K, and relaxed it. r²SCAN at 500 eV (PAW, Γ point, dipole correction) then relaxed it for up to 12 steps, towards 0.12 eV/Å. Atoms tagged 0 stayed where the potentials put them, and those tagged 2 moved as one body. The undoped stacks' and crystalline oxides' values were calculated beforehand in the DFT code, with the same PAW files. A threshold shift is the vacuum step of a blank, which is the same stack with a layer of HfO₂, less this stack's.", "check_against_measurements": "This method missed its check: for six elements, differences between mean shifts were 0.32 V off, where 0.25 was allowed and predicting no change gives 0.44. That supports a large change's direction, and not its size. The other quantities are unchecked. No measured shift was compared for Ga. Measured with Y alone, in other stacks: −0.14 V for 0.1 nm of its oxide, and −0.22 V for 0.7 nm (Zheng et al., IEEE Transactions on Electron Devices, 2022).", "limits": "There is no silicon channel, gate metal or fixed charge, and the layer was put at the interface by hand. The potentials have no explicit long-range electrostatics. PET-MAD's energies favour large dipoles more than r²SCAN's do, so it probably exaggerates differences between layers. The slab's free faces can set its gap. The melt's height is fixed by an assumed volume for each oxide, which the added thickness mostly repeats.", "note": "This is one small glass. Its step scatters from glass to glass by 0.6 to 1.2 V, depending on the layer, so only the mean of many is a prediction. A state's shares are as the DFT code divides it among the atoms, and another division would give other shares.", "zero_of_the_shifts": "The blank only adds HfO₂ to HfO₂, which should shift nothing, yet its vacuum step lies 0.26 ± 0.05 V from that of the stack with no layer, for an unknown cause. So the zero of these shifts is unsure by about that much, and those from the blank were mostly more negative than the measured ones. This layer's mean shift is negative from the blank and positive from the stack with no layer, so the calculation doesn't show which way it moves a threshold.", "threshold_shift_of_all_cells_V": {"mean": -0.249, "standard_error": 0.071, "cells": 126, "mean_from_the_stack_with_no_layer": 0.009}, "r2SCAN": {"vacuum_step_hafnia_less_silica_eV": -1.82, "slab_gap_eV": 4.12, "highest_filled_state_shares": {"O": 0.95, "Si": 0.0, "Hf": 0.03, "Y": 0.01, "Ga": 0.0}, "lowest_empty_state_shares": {"O": 0.39, "Si": 0.0, "Hf": 0.61, "Y": 0.0, "Ga": 0.0}, "threshold_shift_V": 0.194, "largest_force_left_eV_per_angstrom": 0.053, "dopants": {"Ga": {"effective_coordination_number": 3.85, "oxygen_bond_angstrom": 1.852, "share_of_its_oxygens_on_Si": 0.43, "share_of_its_oxygens_on_Hf": 0.43}, "Y": {"effective_coordination_number": 5.57, "oxygen_bond_angstrom": 2.31, "share_of_its_oxygens_on_Si": 0.17, "share_of_its_oxygens_on_Hf": 0.78}}, "Si_O_Si_bridges": 44, "oxygens_on_one_Si": 8, "O_O_bonds": 0}, "structure_from_the_learned_potentials": {"cell_angstrom": [10.5, 10.5, 29.0], "elements": "O Si O O O O O O O O O O O Si Si Si O O Si Si O O O O Si Si O Si Si O Si O Si O O O O Si O Si Si O O O Si O O O O O Si O O O O O O O Si O Si O Si O O Si Si Si Si O O O O Hf O O O Hf O O O Hf O O Hf O O Hf Hf O O Hf O O O O Hf O O O O Hf Hf O Hf O Hf Hf O Hf O O O Hf O O Hf O O Hf O O O Hf Hf O Hf O O O O Hf Hf O O Hf O O O O O Hf O O O O O Y O O O Y Ga O O O Ga Y Y Ga O Ga O O", "tags": "10011000111011110011001000001110011011000111110101101001111000011100110012112122211122112221111112212122222121121222112122112111221221122111222111111111111111111111", "positions_angstrom": [[7.098, 9.367, 11.897], [8.002, 7.991, 6.065], [7.133, 3.147, 7.436], [7.849, 6.509, 9.496], [2.059, 5.971, 10.789], [8.863, 3.274, 5.528], [6.727, 7.056, 5.679], [1.797, 2.548, 8.515], [9.045, 7.871, 12.575], [2.832, 3.674, 14.764], [7.277, 5.887, 12.309], [3.029, 1.208, 6.601], [9.671, 10.27, 12.066], [5.665, 10.175, 11.918], [8.833, 6.261, 12.717], [2.99, 4.75, 13.54], [7.755, 9.486, 5.404], [6.931, 1.698, 5.18], [6.082, 4.838, 12.827], [2.81, 9.964, 13.165], [6.109, 5.636, 7.812], [7.339, 0.576, 7.54], [0.375, 3.875, 10.171], [2.779, 5.827, 8.417], [5.842, 5.8, 6.224], [6.678, 1.872, 8.307], [9.803, 2.257, 7.984], [6.895, 0.259, 5.981], [4.594, 8.952, 9.447], [1.918, 4.179, 12.438], [0.955, 4.879, 11.314], [10.271, 7.116, 8.196], [10.006, 3.238, 6.666], [1.941, 10.497, 11.866], [6.048, 3.693, 11.69], [5.298, 10.439, 5.983], [4.903, 5.888, 10.072], [6.934, 2.352, 11.498], [10.113, 4.796, 7.112], [2.876, 5.554, 6.817], [8.895, 7.682, 8.855], [7.055, 2.014, 9.886], [8.324, 2.536, 12.254], [5.062, 10.115, 10.436], [8.686, 9.104, 11.588], [7.412, 9.418, 16.538], [8.03, 8.326, 7.65], [4.465, 5.196, 13.014], [1.516, 6.285, 6.232], [2.046, 8.633, 13.629], [0.483, 0.735, 11.82], [4.183, 9.732, 8.149], [6.062, 1.196, 12.286], [0.881, 2.665, 6.016], [4.234, 6.1, 6.094], [9.09, 8.735, 10.057], [6.58, 4.453, 14.308], [3.391, 7.998, 9.952], [3.308, 6.377, 9.841], [3.01, 3.944, 6.624], [10.464, 6.344, 6.773], [6.355, 4.455, 5.409], [4.367, 0.51, 7.187], [10.091, 5.536, 11.962], [0.261, 1.272, 10.294], [6.218, 6.459, 9.193], [2.219, 2.569, 6.935], [7.271, 3.165, 5.824], [0.373, 2.498, 9.276], [5.858, 8.027, 9.089], [9.401, 7.14, 5.766], [5.075, 1.674, 8.089], [5.607, 6.841, 18.092], [9.224, 9.973, 23.393], [4.06, 1.36, 20.028], [5.385, 9.364, 18.601], [5.724, 8.509, 21.999], [9.232, 5.914, 19.629], [2.224, 0.732, 21.813], [2.225, 3.257, 22.001], [7.475, 0.766, 23.768], [7.979, 4.81, 15.648], [9.603, 3.818, 14.853], [9.27, 7.565, 18.271], [7.474, 7.391, 22.289], [3.973, 6.017, 23.76], [2.177, 6.916, 18.17], [5.944, 0.39, 19.724], [2.225, 9.974, 23.394], [3.976, 8.825, 23.82], [9.222, 0.726, 21.81], [7.2, 8.143, 18.104], [7.559, 1.846, 20.179], [5.84, 4.177, 18.252], [7.398, 3.014, 16.428], [7.412, 7.105, 20.072], [7.558, 3.172, 18.456], [3.975, 0.767, 23.764], [2.225, 8.507, 22.002], [8.747, 1.013, 15.018], [5.725, 5.983, 21.808], [2.203, 5.652, 19.704], [3.974, 2.142, 22.293], [9.224, 3.252, 22.004], [5.725, 4.726, 23.389], [7.471, 3.576, 23.819], [3.973, 7.393, 22.291], [0.487, 3.108, 18.467], [7.473, 8.825, 23.816], [3.921, 8.026, 18.086], [6.152, 1.543, 18.143], [0.476, 3.574, 23.819], [1.92, 4.341, 17.738], [5.725, 9.975, 23.393], [9.226, 8.504, 22.001], [0.472, 6.015, 23.769], [9.24, 0.503, 19.76], [3.948, 7.087, 20.137], [9.228, 5.976, 21.808], [2.103, 0.482, 19.738], [2.219, 5.981, 21.81], [3.975, 3.576, 23.819], [9.354, 1.679, 18.054], [0.672, 8.317, 18.193], [0.474, 7.387, 22.294], [0.619, 7.206, 16.098], [5.68, 5.617, 19.701], [0.31, 9.821, 19.623], [0.475, 8.823, 23.82], [7.474, 6.018, 23.76], [4.443, 9.672, 12.864], [2.224, 4.725, 23.392], [7.473, 2.139, 22.294], [0.498, 7.127, 20.12], [7.639, 4.624, 19.902], [0.475, 2.139, 22.293], [5.724, 3.259, 21.998], [7.74, 6.638, 16.535], [2.087, 1.818, 18.356], [7.723, 9.779, 19.464], [5.727, 0.733, 21.812], [9.225, 4.724, 23.393], [0.472, 0.764, 23.764], [0.416, 4.572, 19.882], [2.775, 0.561, 14.308], [3.596, 8.114, 16.18], [3.86, 4.512, 19.824], [9.096, 8.111, 15.556], [10.437, 9.693, 16.76], [0.418, 1.867, 20.201], [0.409, 1.822, 12.998], [6.477, 1.046, 16.037], [2.214, 7.668, 15.118], [4.311, 1.818, 16.283], [2.531, 9.448, 18.574], [0.906, 2.234, 16.163], [9.335, 2.307, 13.763], [4.053, 2.884, 18.198], [0.952, 4.752, 15.706], [2.688, 1.923, 15.405], [9.3, 4.434, 17.834], [10.058, 0.933, 16.32], [8.971, 6.181, 14.33], [2.229, 5.969, 14.317]]}, "structure_after_r2SCAN": {"cell_angstrom": [10.5, 10.5, 29.0], "elements": "O Si O O O O O O O O O O O Si Si Si O O Si Si O O O O Si Si O Si Si O Si O Si O O O O Si O Si Si O O O Si O O O O O Si O O O O O O O Si O Si O Si O O Si Si Si Si O O O O Hf O O O Hf O O O Hf O O Hf O O Hf Hf O O Hf O O O O Hf O O O O Hf Hf O Hf O Hf Hf O Hf O O O Hf O O Hf O O Hf O O O Hf Hf O Hf O O O O Hf Hf O O Hf O O O O O Hf O O O O O Y O O O Y Ga O O O Ga Y Y Ga O Ga O O", "tags": "10011000111011110011001000001110011011000111110101101001111000011100110012112122211122112221111112212122222121121222112122112111221221122111222111111111111111111111", "positions_angstrom": [[7.154, 9.364, 11.921], [8.002, 7.991, 6.065], [7.133, 3.147, 7.436], [7.85, 6.51, 9.497], [2.062, 5.928, 10.759], [8.863, 3.274, 5.528], [6.727, 7.056, 5.679], [1.797, 2.548, 8.515], [9.03, 7.787, 12.609], [2.966, 3.236, 14.507], [7.27, 5.836, 12.237], [3.029, 1.208, 6.601], [9.795, 10.152, 12.06], [5.702, 10.141, 11.931], [8.845, 6.154, 12.604], [3.073, 4.422, 13.391], [7.755, 9.486, 5.404], [6.931, 1.698, 5.18], [6.15, 4.702, 12.727], [2.854, 9.658, 13.128], [6.109, 5.636, 7.812], [7.339, 0.576, 7.54], [0.326, 3.791, 10.142], [2.779, 5.827, 8.417], [5.842, 5.8, 6.224], [6.678, 1.872, 8.307], [9.803, 2.257, 7.984], [6.895, 0.259, 5.981], [4.589, 8.938, 9.442], [1.949, 4.024, 12.276], [0.971, 4.808, 11.229], [10.271, 7.116, 8.196], [10.006, 3.238, 6.666], [2.049, 10.272, 11.825], [6.208, 3.62, 11.537], [5.298, 10.439, 5.983], [4.911, 5.88, 10.077], [7.037, 2.243, 11.466], [10.113, 4.796, 7.112], [2.876, 5.554, 6.817], [8.895, 7.682, 8.855], [7.131, 1.895, 9.865], [8.416, 2.354, 12.253], [5.058, 10.067, 10.475], [8.731, 9.045, 11.614], [7.701, 8.959, 16.393], [8.03, 8.326, 7.65], [4.528, 4.956, 12.894], [1.516, 6.285, 6.232], [2.299, 8.175, 13.382], [0.624, 0.573, 11.74], [4.183, 9.732, 8.149], [6.094, 1.164, 12.284], [0.881, 2.665, 6.016], [4.234, 6.1, 6.094], [9.099, 8.705, 10.075], [6.682, 4.24, 14.176], [3.389, 7.984, 9.953], [3.318, 6.362, 9.839], [3.01, 3.944, 6.624], [10.464, 6.344, 6.773], [6.355, 4.455, 5.409], [4.367, 0.51, 7.187], [10.11, 5.524, 11.808], [0.373, 1.139, 10.228], [6.219, 6.454, 9.193], [2.219, 2.569, 6.935], [7.271, 3.165, 5.824], [0.378, 2.422, 9.26], [5.853, 8.02, 9.08], [9.401, 7.14, 5.766], [5.075, 1.674, 8.089], [5.923, 6.287, 17.887], [9.587, 9.324, 23.187], [4.406, 0.796, 19.829], [5.689, 8.798, 18.444], [6.087, 7.86, 21.794], [9.606, 5.329, 19.421], [2.587, 0.083, 21.607], [2.588, 2.608, 21.796], [7.838, 0.117, 23.563], [8.147, 4.458, 15.462], [9.821, 3.558, 14.725], [9.608, 7.055, 18.17], [7.836, 6.742, 22.084], [4.336, 5.368, 23.555], [2.505, 6.332, 17.917], [6.281, -0.154, 19.5], [2.588, 9.325, 23.188], [4.338, 8.176, 23.615], [9.585, 0.078, 21.604], [7.516, 7.606, 17.964], [7.9, 1.276, 19.966], [6.187, 3.638, 18.038], [7.698, 2.588, 16.201], [7.732, 6.514, 19.877], [7.916, 2.635, 18.239], [4.338, 0.118, 23.559], [2.588, 7.858, 21.796], [9.043, 0.626, 14.858], [6.088, 5.334, 21.602], [2.569, 5.068, 19.484], [4.337, 1.493, 22.088], [9.587, 2.603, 21.799], [6.087, 4.077, 23.184], [7.834, 2.928, 23.614], [4.336, 6.744, 22.085], [0.86, 2.533, 18.296], [7.836, 8.176, 23.61], [4.242, 7.455, 17.851], [6.477, 1.012, 17.907], [0.838, 2.925, 23.614], [2.341, 3.771, 17.631], [6.088, 9.326, 23.187], [9.589, 7.855, 21.796], [0.834, 5.366, 23.564], [9.581, -0.069, 19.545], [4.284, 6.482, 19.924], [9.591, 5.327, 21.603], [2.453, -0.097, 19.524], [2.582, 5.332, 21.605], [4.338, 2.927, 23.613], [9.659, 1.182, 17.878], [0.994, 7.771, 17.998], [0.837, 6.738, 22.089], [0.862, 6.858, 15.963], [6.02, 5.049, 19.493], [0.65, 9.26, 19.437], [0.838, 8.174, 23.615], [7.837, 5.369, 23.555], [4.528, 9.655, 12.943], [2.587, 4.076, 23.187], [7.836, 1.49, 22.089], [0.888, 6.528, 19.915], [7.999, 4.047, 19.69], [0.838, 1.49, 22.088], [6.087, 2.61, 21.793], [8.066, 6.209, 16.45], [2.441, 1.207, 18.11], [8.05, 9.226, 19.292], [6.09, 0.084, 21.606], [9.587, 4.075, 23.187], [0.835, 0.115, 23.559], [0.788, 3.984, 19.723], [2.49, 0.009, 14.441], [3.895, 7.66, 15.954], [4.231, 3.916, 19.643], [9.343, 7.784, 15.391], [10.696, 9.273, 16.63], [0.779, 1.271, 19.993], [0.611, 1.682, 12.888], [6.802, 0.595, 15.798], [2.447, 7.301, 14.947], [4.602, 1.401, 15.975], [2.866, 8.851, 18.407], [1.127, 1.91, 16.076], [9.529, 2.037, 13.679], [4.395, 2.346, 17.99], [1.174, 4.344, 15.697], [2.917, 1.532, 15.242], [9.716, 3.947, 17.677], [10.378, 0.5, 16.134], [9.042, 5.9, 14.174], [2.378, 5.568, 14.302]]}, "run_times": ["melt and quench of 2 cells with the learned potential PET-MAD, 64 runs (164 atoms): 1,965 to 5,488 s each on 4 vCPUs (AMD EPYC, Intel Xeon).", "r²SCAN relaxation, 127 runs (164 atoms): 103 to 983 s each on 16 vCPUs (AMD EPYC, Intel Xeon).", "HSE06 single point, 4 runs (164 atoms): 441 to 606 s each on 16 vCPUs (AMD EPYC)."]}